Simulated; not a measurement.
{"formula": "RbBrO3", "space_group": "R3m", "property": "electric field gradients and quadrupole couplings", "method": {"name": "r²SCAN", "program": "dft", "known_error": "In our tests on 74 crystals, 83 quadrupole couplings of various elements lay typically 10% from the measured ones, and within 25% four times in five, though small ones can be far off."}, "notes": ["The gradients are for atoms at rest. Vzz is the tensor's principal value of largest size. A coupling is the size of eQVzz/h, for the isotope's tabulated quadrupole moment Q (Stone, IAEA, INDC(NDS)-0833, 2021).", "The remaining notes are on the crystal's structure and ground state.", "The gap in r²SCAN is typically 20 to 30% too narrow, by our tests."], "caution": "The crystal's structure or ground state is in some doubt; see the notes after the results.", "values": {"sites": {"Rb": {"Vzz_1e21_V_per_m2": 1.72, "asymmetry": 0.0, "isotope": "87Rb", "quadrupole_coupling_size_MHz": 5.55, "highest_NQR_line_MHz": 2.78}, "Br": {"Vzz_1e21_V_per_m2": -46.1, "asymmetry": 0.0, "Vzz_axis": "along c", "isotope": "79Br", "quadrupole_coupling_size_MHz": 344, "highest_NQR_line_MHz": 172}, "O": {"Vzz_1e21_V_per_m2": 19.2, "asymmetry": 0.07, "isotope": "17O", "quadrupole_coupling_size_MHz": 11.9, "highest_NQR_line_MHz": 3.57}}}, "structure": {"cell": {"a": 6.204, "c": 8.099}, "sites": [["Rb", "3a", 0, 0, 0], ["Br", "3a", 0, 0, 0.4731], ["O", "9b", 0.1409, 0.8591, 0.3877]], "relaxed_in": "r²SCAN", "starting_structure": "a calculated one from the Materials Project"}, "ground_state": {"method": "r²SCAN", "program": "dft", "energy_above_hull_meV_per_atom": 134, "magnetic_order": "none"}, "notes_on_the_results": {"notes": ["By Löwdin's projections, Br's p orbital along the axis of Vzz holds 1.36 electrons, and the two across it 0.95 each on average. These counts move charge from anions to cations, so they compare only between sites with like neighbours, and to about 0.03 electron. In our tests such counts followed large changes of a gradient, but not always those of about 10%.", "The remaining notes are on the crystal's structure and ground state.", "Learned potentials relaxed some other structures of this formula and put them higher, and DFT didn't calculate them, so one may still be lower."]}, "run_times": {"this_property": ["r²SCAN single point with electric field gradients (5 atoms, 500 k-points): 8 s on 4 vCPUs (AMD EPYC).", "r²SCAN single point (5 atoms, 500 k-points): 8 s on 4 vCPUs (AMD EPYC).", "Together these used 64 vCPU-seconds."]}}